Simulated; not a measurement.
{"material": "amorphous SiO₂/largely crystalline HfO₂ with an oxide layer of 50% B and 50% La", "family": "dipole layers between amorphous silica and largely crystalline hafnia", "design": {"dopant": "B", "codopant": "La", "share": 50}, "added_cations_1e14_per_cm2": {"B": 3.63, "La": 3.63}, "method": "Learned potentials made this structure. NEP89 quenched the two films, and PET-MAD relaxed them, and then, with every mass set to 25 u, melted the middle of the stack at 5000 K, held it at 3200 K for 4.5 ps, cooled it to 1400 K in 9 ps and then to 100 K, and relaxed it. r²SCAN at 500 eV (PAW, Γ point, dipole correction) then relaxed it for up to 12 steps, towards 0.12 eV/Å. Atoms tagged 0 stayed where the potentials put them, and those tagged 2 moved as one body. The undoped stacks' and crystalline oxides' values were calculated beforehand in the DFT code, with the same PAW files. A threshold shift is the vacuum step of a blank, which is the same stack with a layer of HfO₂, less this stack's.", "check_against_measurements": "This method missed its check: for six elements, differences between mean shifts were 0.32 V off, where 0.25 was allowed and predicting no change gives 0.44. That supports a large change's direction, and not its size. The other quantities are unchecked.", "limits": "There is no silicon channel, gate metal or fixed charge, and the layer was put at the interface by hand. The potentials have no explicit long-range electrostatics. PET-MAD's energies favour large dipoles more than r²SCAN's do, so it probably exaggerates differences between layers. The slab's free faces can set its gap. The melt's height is fixed by an assumed volume for each oxide, which the added thickness mostly repeats.", "note": "This is one small glass. Its step scatters from glass to glass by 0.6 to 1.2 V, depending on the layer, so only the mean of many is a prediction. A state's shares are as the DFT code divides it among the atoms, and another division would give other shares.", "zero_of_the_shifts": "The blank only adds HfO₂ to HfO₂, which should shift nothing, yet its vacuum step lies 0.26 ± 0.05 V from that of the stack with no layer, for an unknown cause. So the zero of these shifts is unsure by about that much, and those from the blank were mostly more negative than the measured ones.", "threshold_shift_of_all_cells_V": {"mean": -0.439, "standard_error": 0.071, "cells": 127, "mean_from_the_stack_with_no_layer": -0.179}, "r2SCAN": {"vacuum_step_hafnia_less_silica_eV": -1.397, "slab_gap_eV": 4.025, "highest_filled_state_shares": {"O": 0.93, "Si": 0.02, "Hf": 0.01, "La": 0.05, "B": 0.0}, "lowest_empty_state_shares": {"O": 0.39, "Si": 0.0, "Hf": 0.61, "La": 0.0, "B": 0.0}, "threshold_shift_V": -0.122, "largest_force_left_eV_per_angstrom": 0.446, "dopants": {"B": {"effective_coordination_number": 2.98, "oxygen_bond_angstrom": 1.367, "share_of_its_oxygens_on_Si": 0.42, "share_of_its_oxygens_on_Hf": 0.5}, "La": {"effective_coordination_number": 5.0, "oxygen_bond_angstrom": 2.411, "share_of_its_oxygens_on_Si": 0.24, "share_of_its_oxygens_on_Hf": 0.71}}, "Si_O_Si_bridges": 44, "oxygens_on_one_Si": 8, "O_O_bonds": 0}, "structure_from_the_learned_potentials": {"cell_angstrom": [10.5, 10.5, 29.0], "elements": "O Si O Si O O O Si O O Si Si O O Si Si O Si O Si O O O O O O Si O O Si Si O Si O O O O O O O O O Si O Si Si Si Si O O O O O O O O Si Si O O O O Si Si O O Si O O O O Si O O Hf O Hf O O O O O O O Hf Hf O Hf O O O O O O O O O O O Hf O Hf O O O Hf Hf O Hf O Hf O O O O Hf O O O O O Hf Hf Hf O Hf O Hf O O O O O Hf Hf O Hf Hf Hf O Hf O Hf O La La O O La O B O O O B O O B O O O La B O", "tags": "10011010111001110001011000111001110010000001100101111000100010110011111012112111111111122212211122222221211122212221212122211111222121122221112211111111111111111111", "positions_angstrom": [[4.491, 3.12, 11.548], [8.084, 5.656, 6.544], [2.458, 1.23, 7.74], [0.743, 1.534, 11.849], [3.879, 5.878, 9.81], [4.621, 7.228, 5.449], [2.489, 3.022, 9.784], [8.967, 0.831, 7.128], [6.344, 6.815, 12.476], [5.799, 7.448, 9.839], [2.913, 3.207, 11.324], [7.81, 8.662, 6.746], [7.625, 8.585, 8.379], [8.232, 6.82, 10.566], [3.018, 6.135, 11.155], [6.371, 8.939, 9.348], [8.011, 5.58, 8.172], [2.859, 3.557, 5.711], [8.404, 7.239, 6.217], [9.964, 6.972, 13.724], [5.014, 1.647, 7.187], [9.585, 8.251, 12.769], [10.4, 2.919, 11.966], [6.356, 9.006, 6.114], [0.539, 3.223, 7.909], [4.599, 8.04, 7.912], [5.781, 2.206, 11.304], [9.348, 4.626, 10.453], [8.708, 6.623, 14.665], [5.016, 5.669, 5.863], [3.93, 6.607, 8.339], [8.091, 10.359, 13.042], [1.242, 7.381, 9.178], [2.474, 4.712, 11.755], [9.648, 1.973, 6.18], [4.716, 5.544, 7.441], [0.918, 0.872, 10.368], [10.43, 6.488, 8.896], [6.643, 5.344, 5.779], [5.637, 10.237, 8.702], [2.336, 6.854, 8.097], [2.965, 3.714, 7.323], [6.07, 1.26, 8.334], [8.538, 4.092, 13.185], [6.861, 7.472, 11.102], [10.417, 3.417, 6.39], [4.815, 8.59, 6.383], [9.414, 9.768, 12.324], [9.85, 0.458, 8.423], [9.506, 9.719, 10.701], [6.169, 0.004, 14.899], [2.236, 2.034, 12.206], [1.81, 7.123, 10.7], [3.967, 4.629, 5.116], [7.546, 1.38, 7.687], [0.984, 8.976, 8.988], [6.743, 0.61, 13.556], [3.644, 0.997, 6.598], [3.87, 9.921, 6.168], [9.304, 4.615, 6.159], [10.37, 5.71, 12.7], [1.226, 3.705, 5.408], [8.998, 5.888, 9.472], [9.697, 4.395, 12.036], [8.76, 9.914, 6.341], [3.258, 1.998, 5.351], [0.09, 10.203, 9.604], [6.943, 9.123, 10.911], [5.945, 2.054, 9.713], [5.763, 0.899, 12.267], [0.08, 0.365, 12.772], [2.073, 2.758, 8.275], [5.04, 2.521, 20.184], [3.349, 9.156, 22.062], [6.912, 0.916, 19.724], [8.622, 2.496, 20.243], [1.597, 8.042, 22.348], [1.627, 2.552, 20.082], [1.549, 5.502, 19.943], [6.921, 2.283, 18.245], [2.933, 6.124, 15.687], [10.32, 4.928, 18.26], [2.263, 3.577, 16.717], [8.827, 10.463, 19.702], [10.272, 6.462, 19.67], [3.553, 0.924, 19.799], [5.115, 7.32, 20.102], [10.348, 0.129, 23.45], [8.596, 4.227, 23.876], [5.095, 4.226, 23.884], [8.329, 3.867, 16.57], [8.599, 1.421, 23.825], [1.6, 9.481, 23.874], [0.716, 1.208, 15.604], [6.547, 4.853, 18.644], [4.994, 7.207, 16.288], [10.347, 9.157, 22.061], [8.596, 9.479, 23.876], [5.097, 6.67, 23.827], [3.349, 5.376, 23.452], [10.344, 1.38, 21.866], [3.349, 0.126, 23.453], [1.594, 6.671, 23.819], [10.369, 7.829, 18.209], [1.593, 1.422, 23.823], [8.604, 8.954, 18.27], [1.542, 3.932, 18.554], [5.2, 10.463, 20.098], [6.848, 0.127, 23.453], [3.35, 3.907, 22.062], [8.596, 2.791, 22.35], [5.18, 4.059, 16.366], [6.843, 3.908, 22.063], [3.349, 1.38, 21.87], [5.098, 9.478, 23.88], [10.325, 1.276, 19.816], [6.842, 6.63, 21.871], [10.21, 2.37, 18.146], [6.845, 9.158, 22.06], [3.785, 1.726, 17.926], [10.347, 6.629, 21.866], [8.596, 8.042, 22.35], [6.846, 5.376, 23.454], [2.56, 1.614, 16.013], [7.422, 7.337, 17.867], [8.518, 3.807, 18.553], [8.567, 7.843, 20.2], [3.305, 6.538, 19.622], [1.6, 4.229, 23.876], [3.349, 6.63, 21.869], [5.101, 1.421, 23.829], [1.762, 8.043, 20.148], [8.599, 6.668, 23.82], [5.136, 3.4, 18.299], [6.97, 6.549, 19.69], [10.348, 3.905, 22.061], [5.097, 8.04, 22.351], [1.599, 2.791, 22.349], [10.348, 5.377, 23.449], [0.717, 7.484, 14.581], [3.753, 4.397, 15.127], [8.605, 5.309, 19.989], [5.096, 2.79, 22.353], [6.846, 1.382, 21.869], [9.091, 1.597, 15.965], [1.05, 8.789, 16.274], [1.387, 10.434, 19.968], [3.136, 9.554, 18.846], [7.092, 5.736, 15.852], [6.893, 10.084, 18.128], [3.704, 6.821, 16.553], [3.972, 6.749, 12.311], [5.138, 5.348, 13.886], [3.413, 2.55, 14.55], [2.058, 9.288, 19.601], [7.063, 3.078, 11.753], [9.456, 9.904, 16.749], [5.126, 6.28, 12.902], [3.623, 4.675, 18.873], [7.394, 2.145, 13.941], [3.026, 10.152, 16.041], [5.088, 9.507, 16.809], [7.643, 3.101, 12.976], [3.096, 7.231, 17.739]]}, "structure_after_r2SCAN": {"cell_angstrom": [10.5, 10.5, 29.0], "elements": "O Si O Si O O O Si O O Si Si O O Si Si O Si O Si O O O O O O Si O O Si Si O Si O O O O O O O O O Si O Si Si Si Si O O O O O O O O Si Si O O O O Si Si O O Si O O O O Si O O Hf O Hf O O O O O O O Hf Hf O Hf O O O O O O O O O O O Hf O Hf O O O Hf Hf O Hf O Hf O O O O Hf O O O O O Hf Hf Hf O Hf O Hf O O O O O Hf Hf O Hf Hf Hf O Hf O Hf O La La O O La O B O O O B O O B O O O La B O", "tags": "10011010111001110001011000111001110010000001100101111000100010110011111012112111111111122212211122222221211122212221212122211111222121122221112211111111111111111111", "positions_angstrom": [[4.53, 3.023, 11.394], [8.084, 5.656, 6.544], [2.458, 1.23, 7.74], [0.803, 1.592, 11.78], [3.939, 5.906, 9.803], [4.621, 7.228, 5.449], [2.429, 3.067, 9.791], [8.967, 0.831, 7.128], [6.511, 7.024, 12.528], [5.846, 7.516, 9.902], [2.974, 3.26, 11.297], [7.81, 8.662, 6.746], [7.625, 8.585, 8.379], [8.308, 6.871, 10.562], [3.123, 6.207, 11.172], [6.407, 8.981, 9.368], [8.011, 5.58, 8.172], [2.859, 3.557, 5.711], [8.404, 7.239, 6.217], [10.631, 6.997, 13.441], [5.014, 1.647, 7.187], [9.972, 8.297, 12.691], [10.375, 2.918, 11.875], [6.356, 9.006, 6.114], [0.539, 3.223, 7.909], [4.599, 8.04, 7.912], [5.9, 2.228, 11.286], [9.301, 4.595, 10.358], [9.7, 6.719, 14.705], [5.016, 5.669, 5.863], [3.93, 6.607, 8.339], [8.221, 10.184, 13.175], [1.254, 7.377, 9.186], [2.633, 4.766, 11.766], [9.648, 1.973, 6.18], [4.716, 5.544, 7.441], [1.021, 0.864, 10.346], [10.43, 6.488, 8.896], [6.643, 5.344, 5.779], [5.637, 10.237, 8.702], [2.336, 6.854, 8.097], [2.965, 3.714, 7.323], [6.07, 1.26, 8.334], [8.622, 4.253, 13.112], [6.971, 7.592, 11.104], [10.417, 3.417, 6.39], [4.815, 8.59, 6.383], [9.554, 9.782, 12.357], [9.85, 0.458, 8.423], [9.556, 9.838, 10.739], [6.224, 0.205, 14.873], [2.241, 2.153, 12.24], [1.881, 7.153, 10.687], [3.967, 4.629, 5.116], [7.546, 1.38, 7.687], [0.984, 8.976, 8.988], [6.966, 0.675, 13.55], [3.644, 0.997, 6.598], [3.87, 9.921, 6.168], [9.304, 4.615, 6.159], [10.582, 5.698, 12.408], [1.226, 3.705, 5.408], [8.996, 5.909, 9.449], [9.756, 4.432, 11.903], [8.76, 9.914, 6.341], [3.258, 1.998, 5.351], [0.126, 10.223, 9.595], [7.07, 9.225, 10.87], [6.094, 2.059, 9.701], [6.05, 0.91, 12.207], [0.153, 0.483, 12.808], [2.073, 2.758, 8.275], [6.213, 2.389, 19.744], [4.53, 9.027, 21.618], [8.1, 0.793, 19.286], [9.809, 2.361, 19.8], [2.778, 7.913, 21.904], [2.784, 2.394, 19.656], [2.694, 5.332, 19.525], [8.11, 2.159, 17.814], [3.682, 5.745, 15.635], [11.513, 4.794, 17.798], [3.374, 3.091, 16.368], [9.998, 10.322, 19.209], [11.438, 6.338, 19.19], [4.777, 0.751, 19.411], [6.279, 7.144, 19.672], [11.528, -0.0, 23.007], [9.777, 4.097, 23.433], [6.276, 4.097, 23.44], [9.529, 3.689, 16.106], [9.78, 1.292, 23.382], [2.78, 9.351, 23.43], [2.057, 0.716, 15.211], [7.699, 4.719, 18.106], [5.892, 6.795, 15.724], [11.527, 9.027, 21.617], [9.777, 9.349, 23.432], [6.278, 6.54, 23.383], [4.529, 5.247, 23.009], [11.525, 1.25, 21.422], [4.53, -0.004, 23.009], [2.775, 6.541, 23.376], [11.438, 7.693, 17.713], [2.774, 1.293, 23.379], [9.672, 8.828, 17.789], [2.69, 3.748, 18.118], [6.42, 10.337, 19.79], [8.028, -0.002, 23.009], [4.53, 3.777, 21.618], [9.776, 2.662, 21.907], [6.207, 3.787, 15.887], [8.024, 3.778, 21.619], [4.53, 1.25, 21.427], [6.278, 9.348, 23.436], [11.492, 1.128, 19.367], [8.023, 6.501, 21.427], [11.384, 2.225, 17.695], [8.025, 9.029, 21.617], [5.059, 1.427, 17.522], [11.528, 6.5, 21.422], [9.777, 7.913, 21.906], [8.026, 5.246, 23.011], [3.938, 1.125, 15.611], [8.353, 7.285, 17.439], [9.706, 3.656, 18.076], [9.704, 7.7, 19.732], [4.462, 6.309, 19.245], [2.781, 4.099, 23.432], [4.529, 6.5, 21.425], [6.281, 1.291, 23.385], [2.872, 7.876, 19.713], [9.779, 6.538, 23.376], [6.312, 3.196, 17.82], [8.122, 6.39, 19.243], [11.529, 3.775, 21.617], [6.278, 7.91, 21.908], [2.78, 2.662, 21.905], [11.529, 5.247, 23.006], [1.629, 7.394, 13.813], [4.577, 4.071, 14.852], [9.773, 5.176, 19.492], [6.277, 2.66, 21.909], [8.026, 1.252, 21.425], [10.462, 1.477, 15.476], [1.996, 8.592, 15.672], [2.509, 10.251, 19.317], [4.446, 9.311, 18.659], [8.054, 5.496, 15.509], [7.973, 9.956, 17.736], [4.642, 6.512, 16.213], [4.153, 6.871, 12.227], [5.384, 5.137, 13.354], [4.391, 2.29, 14.094], [3.229, 9.098, 19.167], [7.081, 3.225, 11.763], [10.42, 9.796, 16.227], [5.316, 6.318, 12.732], [4.773, 4.49, 18.402], [7.778, 2.129, 13.793], [4.037, 9.621, 15.9], [6.062, 8.996, 16.779], [7.786, 3.169, 12.911], [4.3, 7.122, 17.42]]}, "run_times": ["melt and quench of 2 cells with the learned potential PET-MAD, 64 runs (164 atoms): 2,577 to 6,967 s each on 4 vCPUs (AMD EPYC, Intel Xeon).", "r²SCAN relaxation, 128 runs (164 atoms): 108 to 1,309 s each on 16 vCPUs (AMD EPYC, Intel Xeon).", "HSE06 single point, 4 runs (164 atoms): 462 to 639 s each on 16 vCPUs (AMD EPYC)."]}